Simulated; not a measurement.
{"formula": "Na2Co(AsO4)(CO3)", "space_group": "P2_1/m", "property": "band gap", "method": {"name": "HSE06, without phonons or spin–orbit coupling, but for the values that name the coupling", "program": "dft", "known_error": "In our tests on eight compounds of Cr, Fe, Co or Ni without moments, HSE06's gap was always wider than the measured one, by 0.5 to 2.3 eV, about as much as it lay above plain r²SCAN's."}, "notes": ["If this gap lies between the filled and the empty d levels of Co, HSE06 may overstate it, since in pyrite it sets such levels over 1 eV farther apart than GW does (Zhang and Jiang, 2021, Front. Chem. 9, 747972).", "Coordinates of k are in the reciprocal axes of the conventional cell."], "structure": {"cell": {"a": 5.174, "b": 6.442, "c": 8.911, "beta": 92.31}, "sites": [["Na", "4f", 0.2353, -0.0086, 0.2689], ["Co", "2e", 0.7901, 0.25, 0.1612], ["C", "2e", 0.7149, 0.25, 0.4175], ["As", "2e", 0.2864, 0.25, 0.9275], ["O", "2e", 0.1377, 0.25, 0.0917], ["O", "2e", 0.5326, 0.25, 0.311], ["O", "2e", 0.6138, 0.25, 0.9624], ["O", "2e", 0.6747, 0.25, 0.5532], ["O", "2e", 0.9424, 0.25, 0.3598], ["O", "4f", 0.2, 0.0465, 0.8176]], "relaxed_in": "r²SCAN+U (U = 2.3 eV on Co)", "starting_structure": "a calculated one from the Materials Project"}, "values": {"band_gap_eV": 4.04, "gap_type": "indirect", "valence_top_at": "zone-boundary point k = (0.5, 0, 0)", "conduction_bottom_at": "Γ", "least_direct_gap_eV": 4.11, "least_direct_gap_at": "zone-boundary point k = (0.5, 0, 0)", "band_gap_with_spin_orbit_eV": 4.04}, "ground_state": {"method": "r²SCAN+U", "program": "dft", "energy_above_hull_meV_per_atom": 4, "band_gap_eV": 2.67, "magnetic_order": "none"}, "notes_on_the_results": {"notes": ["Spin–orbit coupling doesn't change the gap in r²SCAN on this structure, and so is taken not to change HSE06's."]}, "run_times": {"this_property": ["HSE06 single point with band energies (24 atoms, 36 k-points, bands at 6 k-points): 36 s on 16 vCPUs (Intel Xeon).", "r²SCAN single point (24 atoms, 36 k-points): 20 s on 4 vCPUs (Intel Xeon).", "r²SCAN single point (24 atoms, 120 k-points): 15 s on 16 vCPUs (Intel Xeon).", "r²SCAN single point with band energies, 2 runs (24 atoms, 36 k-points): 8 s (bands at 25 k-points) and 11 s (bands at 94 k-points) on 16 vCPUs (Intel Xeon).", "r²SCAN+SOC single point with band energies (24 atoms, 36 k-points, with a search for the band edges over many further k-points): 30 s on 16 vCPUs (Intel Xeon).", "Together these used 28 vCPU-minutes.", "Of these, the runs added for a hybrid functional (methods run: HSE06) used 9.6 vCPU-minutes.", "Of these, the runs added for a study of the band edges with spin–orbit coupling (methods run: r²SCAN, r²SCAN+SOC) used 18 vCPU-minutes.", "A calculation may also rest on runs that weren't added for it."]}}